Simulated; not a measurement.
{"formula": "NiPO4", "space_group": "C2", "property": "band gap", "method": {"name": "HSE06, without phonons or spin–orbit coupling", "program": "dft", "known_error": "In our tests on 44 magnetic insulators of 3d metals, HSE06 missed the measured gap, mostly an edge of absorption, by 0.7 eV on average, and was usually too wide."}, "notes": ["The least direct gap is taken within one spin.", "HSE06 can hold up moments and open a false gap in a compound that is really a metal, as many with one d electron or a mixed valence are.", "Coordinates of k are in the reciprocal axes of the conventional cell.", "The remaining notes are on the crystal's structure and ground state.", "r²SCAN+U can choose the wrong magnetic order, or give one to a crystal that really has none."], "caution": "The crystal's structure or ground state is in some doubt; see the notes after the results.", "structure": {"cell": {"a": 7.059, "b": 5.557, "c": 5.003, "beta": 130.75}, "sites": [["Ni", "2a", 0, 0, 0], ["P", "2b", 0, 0.3134, 0.5], ["O", "4c", 0.1446, 0.1688, 0.8456], ["O", "4c", 0.2011, 0.4667, 0.5445]], "relaxed_in": "r²SCAN+U (U = 2.4 eV on Ni)", "starting_structure": "a calculated one from the Alexandria database"}, "values": {"band_gap_eV": 0.99, "gap_type": "indirect", "valence_top_at": "zone-boundary point k = (0, 1, 0)", "conduction_bottom_at": "zone-boundary point k = (0, 0, 0.5)", "least_direct_gap_eV": 1.51, "least_direct_gap_at": "zone-boundary point k = (0, 0, 0.5)", "sizes_of_the_largest_moments_within_atomic_spheres_μB": {"Ni": 0.98}}, "ground_state": {"method": "r²SCAN+U", "program": "dft", "energy_above_hull_meV_per_atom": 234, "band_gap_eV": 0.0, "magnetic_order": "ferromagnetic", "kind_of_order_is_decided_in_this_method": false}, "notes_on_the_results": {"notes": ["Both edges belong to the majority spin.", "The structure was relaxed as a metal's, since r²SCAN+U leaves it no gap.", "The remaining notes are on the crystal's structure and ground state.", "Started from a learned potential's guess instead, DFT relaxes the crystal into another form, with space group I-4 and 14.66 Å³ per atom, which is 40 meV per atom lower.", "Another structure of this formula, one from the Materials Project in space group P2_1/m, lies 110 meV per atom below the crystal.", "The gap depends on the magnetic order: on the k-points of the final runs in r²SCAN+U, an order with opposed spins at +8.0 meV per Ni has a gap of about 0.5 eV, where the given order has none.", "The crystal comes out as a metal with its U, which suits insulators: a U favours moments, and an order of charges or orbitals that would open a gap can be missed."]}, "run_times": {"this_property": ["HSE06 single point with band energies, 3 runs (6 atoms, 6×6×6 k-mesh, spin-polarised): from 14 s to 58 s (both of those: bands at 1 k-point) on 16 vCPUs, summing to 2.1 min.", "PBEsol+U single point, 2 runs (6 atoms, 32 k-points, spin-polarised): 7 to 8 s each on 4 vCPUs (Intel Xeon).", "PBEsol+U search for the lowest filling of the orbitals (6 atoms, 32 k-points, spin-polarised, light settings): 13 s on 4 vCPUs (Intel Xeon).", "Together these used 35 vCPU-minutes."]}}